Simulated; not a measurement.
{"material": "amorphous Ta₀.₈Si₀.₂O₂.₄ on Si", "family": "amorphous insulators on silicon, germanium and other cubic channels", "design": {"channel": "Si", "host": "Ta", "guest": "Si", "share": 0.2, "nitrogen": 0}, "what": "one periodic stack of amorphous Ta₀.₈Si₀.₂O₂.₄ and Si(001), with two interfaces", "formula": "Ta28O100Si95", "method": "A stack is periodic, with two abrupt interfaces on Si(001), and has no native oxide, interlayer, hydrogen or fixed charge. The insulator has just enough extra anions to take the electrons of the faces' cut bonds. The insulator was melted and quenched between the faces by the learned potential PET-MAD, with every mass set to 25 u, under restraints that keep the channel whole, its back bonds free of anions, the anions apart and the film unpolarised. Then r²SCAN relaxed it for up to about eight steps at one k-point, with the channel's inner planes held, and lined up the two sides by the potentials at their atoms. The insulator's edges are medians over 6 cells of the glass alone, which PET-MAD quenched and r²SCAN relaxed. They are from PBE0 with 1/ε∞ of exact exchange, in one snapshot of PET-MAD's zero-point and 300 K vibrations. The channel's edges are HSE06's at r²SCAN's lattice, with the valence edge raised as spin–orbit coupling raises r²SCAN's. The code is our DFT code, but for the channel's lattice and spin–orbit shift and the glass's ε∞, which are VASP's.", "check_against_measurements": {"summary": "This method failed its check, against internal photoemission from one group on 12 channels and photoemission from seven groups on silicon. Between channels, a change in the insulator's conduction edge over the channel's valence edge was 0.68 eV off (root mean square), where 0.5 was allowed and predicting no change gives 0.70. A change of insulator was 0.69 eV off for electrons, against 0.64, and 0.87 for holes, against 0.92. Without silica, both were about twice as far off as predicting no change. Against internal photoemission, the conduction edges of insulators other than silica lay 0.5 eV too low on silicon, on average, and 0.5 eV too high on germanium. Barriers for holes were 0.7 eV too high on average, and Al₂O₃'s and HfO₂'s on silicon 0.9 to 2.3 eV too high. Nine of the alloy channels weren't compared, SiGe among them. The channel's gap, which the barrier for electrons subtracts, is unchecked, as are the density, the permittivity and the bonds.", "properties": {}}, "caveats": ["The potential feels no long-range field, and it sets where the ions near the interface end up, and so the interface's dipole. Melting eight pairs again in r²SCAN moved their mean barriers by up to 0.7 eV, and the standard errors leave that out.", "A stack has a gap if r²SCAN gives it over 0.3 eV at its one k-point. The others are averaged in, and the mean is unsound if they are the majority.", "By our own rule, a cell is partly crystallised if its cations' strongest Bragg peak is over half a perfect crystal's. Glassy ones have 0.15 to 0.4 of it, and some lie between.", "The hybrid's gaps of these glasses can miss those of real films by about 2 eV either way. Silica's is 9.9 eV against a measured 8.9 (Afanas'ev and Stesmans, 2000)."], "against_photoemission": "This very pair wasn't compared. In the check's Ta₂O₅ on Si, the barrier for holes is 0.53 eV above one group's measured value. This design may miss by another amount.", "this_stack": {"electron_barrier_ev": 0.657, "hole_barrier_ev": 4.279, "r2scan_gap_at_one_k_point_ev": 0.709}, "mean_of_all_stacks": {"electron_barrier_ev": 0.762, "hole_barrier_ev": 4.175, "percent_with_a_gap": 100.0}, "partly_crystallised": false, "strongest_bragg_peak_of_the_cations": 0.211, "mean_atom_of_the_channel_faces": {"bonds_to_insulator_anions": 2.062, "bonds_to_insulator_cations": 0.0, "bonds_along_the_face": 0.0, "share_with_under_four_bonds": 0.0}, "largest_force_left_ev_angstrom": 0.096, "quench_ps": 13.8, "structure_from_learned_potential": {"lattice_angstrom": [[10.88, 0.0, 0.0], [0.0, 10.88, 0.0], [0.0, 0.0, 31.547]], "sites_fractional": [["Si", 0.0214, 0.0297, 0.4294], ["Si", 0.2322, 0.2306, 0.4354], ["Si", 0.0405, 0.5254, 0.4372], ["Si", 0.2389, 0.7598, 0.4345], ["Si", 0.4744, 0.9564, 0.4339], ["Si", 0.7428, 0.2627, 0.4241], ["Si", 0.5158, 0.5296, 0.4278], ["Si", 0.7287, 0.7225, 0.4269], ["Si", 0.1308, 0.3761, 0.391], ["Si", 0.3771, 0.1189, 0.3932], ["Si", 0.1229, 0.8798, 0.3876], ["Si", 0.367, 0.6356, 0.3886], ["Si", 0.6168, 0.3847, 0.3838], ["Si", 0.8759, 0.1322, 0.3865], ["Si", 0.6231, 0.8713, 0.3872], ["Si", 0.8836, 0.6164, 0.3908], ["Si", 0.0039, 0.2561, 0.3453], ["Si", 0.2523, 0.0023, 0.3457], ["Si", 0.9978, 0.7502, 0.346], ["Si", 0.2524, 0.5001, 0.346], ["Si", 0.4948, 0.2463, 0.3461], ["Si", 0.7506, 0.0002, 0.3457], ["Si", 0.4975, 0.7495, 0.3441], ["Si", 0.7546, 0.502, 0.3444], ["Si", 0.125, 0.125, 0.3018], ["Si", 0.375, 0.375, 0.3018], ["Si", 0.125, 0.625, 0.3018], ["Si", 0.375, 0.875, 0.3018], ["Si", 0.625, 0.125, 0.3018], ["Si", 0.875, 0.375, 0.3018], ["Si", 0.625, 0.625, 0.3018], ["Si", 0.875, 0.875, 0.3018], ["Si", 0.0, 0.0, 0.2587], ["Si", 0.25, 0.25, 0.2587], ["Si", 0.0, 0.5, 0.2587], ["Si", 0.25, 0.75, 0.2587], ["Si", 0.5, 0.0, 0.2587], ["Si", 0.75, 0.25, 0.2587], ["Si", 0.5, 0.5, 0.2587], ["Si", 0.75, 0.75, 0.2587], ["Si", 0.125, 0.375, 0.2155], ["Si", 0.375, 0.125, 0.2155], ["Si", 0.125, 0.875, 0.2155], ["Si", 0.375, 0.625, 0.2155], ["Si", 0.625, 0.375, 0.2155], ["Si", 0.875, 0.125, 0.2155], ["Si", 0.625, 0.875, 0.2155], ["Si", 0.875, 0.625, 0.2155], ["Si", 0.0, 0.25, 0.1724], ["Si", 0.25, 0.0, 0.1724], ["Si", 0.0, 0.75, 0.1724], ["Si", 0.25, 0.5, 0.1724], ["Si", 0.5, 0.25, 0.1724], ["Si", 0.75, 0.0, 0.1724], ["Si", 0.5, 0.75, 0.1724], ["Si", 0.75, 0.5, 0.1724], ["Si", 0.125, 0.125, 0.1293], ["Si", 0.375, 0.375, 0.1293], ["Si", 0.125, 0.625, 0.1293], ["Si", 0.375, 0.875, 0.1293], ["Si", 0.625, 0.125, 0.1293], ["Si", 0.875, 0.375, 0.1293], ["Si", 0.625, 0.625, 0.1293], ["Si", 0.875, 0.875, 0.1293], ["Si", 0.9952, 0.0033, 0.0869], ["Si", 0.2481, 0.2532, 0.0842], ["Si", 0.999, 0.4963, 0.0848], ["Si", 0.2531, 0.7506, 0.085], ["Si", 0.4921, 0.0037, 0.0874], ["Si", 0.7514, 0.2549, 0.085], ["Si", 0.4944, 0.5042, 0.0846], ["Si", 0.7542, 0.7481, 0.0883], ["Si", 0.1227, 0.375, 0.0384], ["Si", 0.3685, 0.1228, 0.0409], ["Si", 0.1219, 0.8796, 0.0459], ["Si", 0.3752, 0.6299, 0.0374], ["Si", 0.6261, 0.3846, 0.0425], ["Si", 0.8771, 0.1278, 0.0416], ["Si", 0.6264, 0.8773, 0.0507], ["Si", 0.8711, 0.6231, 0.0433], ["Si", 0.0191, 0.2254, 0.9947], ["Si", 0.2212, 0.0125, 0.9984], ["Si", 0.0114, 0.7402, 0.0048], ["Si", 0.2158, 0.5314, 0.9952], ["Si", 0.5203, 0.2337, 0.0043], ["Si", 0.7183, 0.0211, 0.0065], ["Si", 0.5342, 0.7475, 0.0025], ["Si", 0.7283, 0.5291, 0.9963], ["O", 0.8409, 0.062, 0.726], ["O", 0.9695, 0.2599, 0.6642], ["O", 0.2649, 0.3404, 0.8026], ["O", 0.5121, 0.4954, 0.9171], ["Ta", 0.1685, 0.6613, 0.7035], ["Si", 0.1985, 0.5033, 0.897], ["Ta", 0.1602, 0.409, 0.76], ["Ta", 0.3628, 0.1356, 0.5739], ["O", 0.8525, 0.7072, 0.6352], ["O", 0.7469, 0.9812, 0.531], ["O", 0.034, 0.6061, 0.5688], ["Ta", 0.0056, 0.0862, 0.8531], ["O", 0.2152, 0.9291, 0.6283], ["O", 0.8176, 0.5143, 0.7422], ["O", 0.7174, 0.5938, 0.8139], ["O", 0.7904, 0.7885, 0.4684], ["Ta", 0.1994, 0.5965, 0.5932], ["Ta", 0.831, 0.0624, 0.6678], ["O", 0.9933, 0.2962, 0.5561], ["O", 0.7115, 0.8514, 0.8068], ["O", 0.2713, 0.9248, 0.9596], ["O", 0.1407, 0.6344, 0.4431], ["O", 0.7944, 0.2883, 0.7172], ["O", 0.5358, 0.9907, 0.4801], ["O", 0.5273, 0.6771, 0.8638], ["Ta", 0.8704, 0.6068, 0.5867], ["O", 0.097, 0.6091, 0.8892], ["O", 0.2398, 0.4856, 0.9468], ["O", 0.3355, 0.0943, 0.8318], ["O", 0.4609, 0.8445, 0.8053], ["Si", 0.5197, 0.3462, 0.9152], ["O", 0.2839, 0.2912, 0.4796], ["O", 0.8419, 0.7376, 0.5481], ["O", 0.4665, 0.2227, 0.6777], ["O", 0.7813, 0.321, 0.7986], ["O", 0.5657, 0.6139, 0.6683], ["O", 0.9332, 0.4545, 0.6263], ["O", 0.1238, 0.1291, 0.4477], ["O", 0.2497, 0.5518, 0.7442], ["O", 0.1918, 0.815, 0.4846], ["O", 0.5579, 0.3773, 0.6294], ["O", 0.6094, 0.1623, 0.7309], ["Si", 0.3805, 0.8528, 0.934], ["O", 0.2719, 0.0292, 0.539], ["O", 0.159, 0.2709, 0.7271], ["O", 0.7361, 0.9281, 0.6529], ["O", 0.1527, 0.1375, 0.8779], ["Ta", 0.7576, 0.175, 0.7696], ["O", 0.7253, 0.1833, 0.6466], ["O", 0.2495, 0.5262, 0.5333], ["O", 0.5719, 0.4127, 0.725], ["O", 0.4104, 0.0536, 0.6213], ["Ta", 0.3251, 0.9146, 0.8302], ["O", 0.5149, 0.1528, 0.5457], ["O", 0.9746, 0.0155, 0.9124], ["O", 0.3618, 0.1516, 0.7505], ["Ta", 0.8329, 0.3408, 0.9103], ["O", 0.6612, 0.3031, 0.9055], ["O", 0.8037, 0.4816, 0.5464], ["O", 0.5438, 0.6477, 0.7605], ["O", 0.3671, 0.7034, 0.9269], ["O", 0.1331, 0.6566, 0.6433], ["Ta", 0.8681, 0.8741, 0.5125], ["O", 0.6525, 0.1748, 0.4531], ["O", 0.1564, 0.0447, 0.6969], ["O", 0.7463, 0.965, 0.8775], ["O", 0.1592, 0.1617, 0.6171], ["Ta", 0.6853, 0.7552, 0.6503], ["Si", 0.1274, 0.0376, 0.6463], ["O", 0.7487, 0.95, 0.963], ["Si", 0.7324, 0.987, 0.8278], ["O", 0.2553, 0.7554, 0.5693], ["O", 0.9686, 0.6392, 0.8107], ["O", 0.5176, 0.8237, 0.6332], ["Ta", 0.195, 0.0984, 0.753], ["O", 0.1134, 0.6395, 0.9894], ["O", 0.6254, 0.6236, 0.4439], ["Ta", 0.644, 0.1088, 0.5085], ["O", 0.1636, 0.3683, 0.8805], ["O", 0.5006, 0.4711, 0.551], ["O", 0.368, 0.8548, 0.4412], ["O", 0.3087, 0.7703, 0.6889], ["O", 0.175, 0.4246, 0.6134], ["O", 0.9558, 0.9707, 0.4713], ["O", 0.0192, 0.899, 0.5479], ["O", 0.8962, 0.7579, 0.8859], ["Ta", 0.2749, 0.2474, 0.8534], ["Ta", 0.8986, 0.4148, 0.6897], ["O", 0.0118, 0.4122, 0.7889], ["O", 0.7845, 0.4654, 0.9543], ["Ta", 0.8805, 0.3656, 0.5137], ["Si", 0.4678, 0.1267, 0.7168], ["Ta", 0.6509, 0.5683, 0.7211], ["O", 0.7398, 0.4642, 0.6696], ["O", 0.3215, 0.5419, 0.87], ["Ta", 0.529, 0.5297, 0.6063], ["O", 0.1251, 0.1212, 0.9828], ["Ta", 0.5955, 0.7232, 0.8112], ["Ta", 0.8588, 0.4916, 0.8072], ["O", 0.8198, 0.3499, 0.4565], ["O", 0.6388, 0.0865, 0.8058], ["O", 0.8941, 0.2128, 0.8746], ["O", 0.2136, 0.7864, 0.8434], ["O", 0.0484, 0.4947, 0.7071], ["O", 0.2353, 0.946, 0.7764], ["O", 0.0019, 0.4656, 0.4837], ["Ta", 0.8613, 0.8974, 0.9211], ["O", 0.0199, 0.9152, 0.8399], ["O", 0.6676, 0.6369, 0.5974], ["O", 0.866, 0.4562, 0.8676], ["Ta", 0.3806, 0.8959, 0.6569], ["Ta", 0.3606, 0.413, 0.5175], ["O", 0.3916, 0.9164, 0.8884], ["O", 0.8549, 0.0634, 0.8087], ["Ta", 0.6261, 0.3028, 0.6804], ["Ta", 0.0393, 0.7378, 0.8516], ["O", 0.6227, 0.1294, 0.9925], ["Ta", 0.1846, 0.8772, 0.5375], ["O", 0.4218, 0.292, 0.8809], ["O", 0.6329, 0.6438, 0.9848], ["O", 0.0682, 0.7607, 0.7282], ["O", 0.7654, 0.2287, 0.5245], ["O", 0.9802, 0.0169, 0.6405], ["O", 0.3269, 0.3001, 0.5654], ["O", 0.3681, 0.5828, 0.6143], ["Si", 0.4335, 0.6053, 0.8951], ["O", 0.7233, 0.7326, 0.7067], ["O", 0.4523, 0.9842, 0.7018], ["O", 0.451, 0.4691, 0.4692], ["O", 0.4721, 0.2922, 0.96], ["O", 0.4983, 0.8504, 0.966], ["O", 0.9476, 0.2823, 0.9538], ["Ta", 0.0512, 0.3133, 0.6122], ["O", 0.0863, 0.1408, 0.798], ["O", 0.949, 0.8093, 0.9653]]}, "structure_after_r2scan": {"lattice_angstrom": [[10.88, 0.0, 0.0], [0.0, 10.88, 0.0], [0.0, 0.0, 31.547]], "sites_fractional": [["Si", 0.0217, 0.0309, 0.4288], ["Si", 0.235, 0.227, 0.4342], ["Si", 0.0445, 0.5204, 0.4358], ["Si", 0.2408, 0.7564, 0.4328], ["Si", 0.4772, 0.9502, 0.4324], ["Si", 0.7393, 0.2638, 0.4249], ["Si", 0.518, 0.5291, 0.427], ["Si", 0.7309, 0.7193, 0.4256], ["Si", 0.1342, 0.3732, 0.3904], ["Si", 0.3793, 0.1151, 0.3933], ["Si", 0.1221, 0.8798, 0.3879], ["Si", 0.3683, 0.6328, 0.3883], ["Si", 0.6161, 0.3836, 0.3835], ["Si", 0.8737, 0.133, 0.3876], ["Si", 0.6258, 0.8684, 0.3864], ["Si", 0.8859, 0.6136, 0.3908], ["Si", 0.003, 0.2552, 0.3453], ["Si", 0.2519, 0.0013, 0.3455], ["Si", 0.9982, 0.7497, 0.3459], ["Si", 0.2528, 0.4994, 0.3453], ["Si", 0.4942, 0.2448, 0.3457], ["Si", 0.7508, 0.0005, 0.3454], ["Si", 0.4976, 0.7483, 0.3436], ["Si", 0.7548, 0.5015, 0.3442], ["Si", 0.125, 0.125, 0.3018], ["Si", 0.375, 0.375, 0.3018], ["Si", 0.125, 0.625, 0.3018], ["Si", 0.375, 0.875, 0.3018], ["Si", 0.625, 0.125, 0.3018], ["Si", 0.875, 0.375, 0.3018], ["Si", 0.625, 0.625, 0.3018], ["Si", 0.875, 0.875, 0.3018], ["Si", 0.0, 0.0, 0.2587], ["Si", 0.25, 0.25, 0.2587], ["Si", 0.0, 0.5, 0.2587], ["Si", 0.25, 0.75, 0.2587], ["Si", 0.5, 0.0, 0.2587], ["Si", 0.75, 0.25, 0.2587], ["Si", 0.5, 0.5, 0.2587], ["Si", 0.75, 0.75, 0.2587], ["Si", 0.125, 0.375, 0.2155], ["Si", 0.375, 0.125, 0.2155], ["Si", 0.125, 0.875, 0.2155], ["Si", 0.375, 0.625, 0.2155], ["Si", 0.625, 0.375, 0.2155], ["Si", 0.875, 0.125, 0.2155], ["Si", 0.625, 0.875, 0.2155], ["Si", 0.875, 0.625, 0.2155], ["Si", 0.0, 0.25, 0.1724], ["Si", 0.25, 0.0, 0.1724], ["Si", 0.0, 0.75, 0.1724], ["Si", 0.25, 0.5, 0.1724], ["Si", 0.5, 0.25, 0.1724], ["Si", 0.75, 0.0, 0.1724], ["Si", 0.5, 0.75, 0.1724], ["Si", 0.75, 0.5, 0.1724], ["Si", 0.125, 0.125, 0.1293], ["Si", 0.375, 0.375, 0.1293], ["Si", 0.125, 0.625, 0.1293], ["Si", 0.375, 0.875, 0.1293], ["Si", 0.625, 0.125, 0.1293], ["Si", 0.875, 0.375, 0.1293], ["Si", 0.625, 0.625, 0.1293], ["Si", 0.875, 0.875, 0.1293], ["Si", 0.9966, 0.0021, 0.0872], ["Si", 0.2486, 0.2517, 0.0842], ["Si", 0.9998, 0.4951, 0.0848], ["Si", 0.254, 0.7497, 0.0852], ["Si", 0.4929, 0.0022, 0.0876], ["Si", 0.7524, 0.2539, 0.0851], ["Si", 0.4958, 0.5034, 0.0846], ["Si", 0.7547, 0.7471, 0.0884], ["Si", 0.1229, 0.3728, 0.0381], ["Si", 0.3681, 0.1196, 0.0409], ["Si", 0.1227, 0.878, 0.046], ["Si", 0.3762, 0.6291, 0.0372], ["Si", 0.6265, 0.3826, 0.0424], ["Si", 0.8779, 0.1257, 0.0417], ["Si", 0.6263, 0.8754, 0.0508], ["Si", 0.8716, 0.6217, 0.0432], ["Si", 0.0198, 0.2215, 0.9952], ["Si", 0.2217, 0.0089, 0.9983], ["Si", 0.0137, 0.7377, 0.0055], ["Si", 0.2169, 0.5302, 0.9964], ["Si", 0.5208, 0.23, 0.0054], ["Si", 0.7186, 0.0196, 0.0076], ["Si", 0.5356, 0.745, 0.0026], ["Si", 0.7287, 0.5275, 0.9969], ["O", 0.8503, 0.0487, 0.7274], ["O", 0.979, 0.2455, 0.6633], ["O", 0.2687, 0.3348, 0.8041], ["O", 0.5149, 0.4875, 0.916], ["Ta", 0.1801, 0.6555, 0.7043], ["Si", 0.2015, 0.4975, 0.8982], ["Ta", 0.1664, 0.4043, 0.7604], ["Ta", 0.3732, 0.1251, 0.5744], ["O", 0.8614, 0.6931, 0.6341], ["O", 0.7499, 0.9681, 0.531], ["O", 0.0442, 0.592, 0.5694], ["Ta", 0.0068, 0.0828, 0.8551], ["O", 0.2254, 0.9185, 0.6316], ["O", 0.8408, 0.4971, 0.7409], ["O", 0.7092, 0.5776, 0.7959], ["O", 0.7934, 0.7855, 0.4674], ["Ta", 0.2099, 0.5867, 0.5932], ["Ta", 0.841, 0.0499, 0.6691], ["O", 0.0057, 0.2872, 0.5556], ["O", 0.7122, 0.8392, 0.8059], ["O", 0.272, 0.9195, 0.9592], ["O", 0.1428, 0.6309, 0.4433], ["O", 0.8067, 0.2748, 0.7171], ["O", 0.5438, 0.9831, 0.4785], ["O", 0.5316, 0.6574, 0.8587], ["Ta", 0.8785, 0.5972, 0.5845], ["O", 0.0973, 0.6001, 0.8888], ["O", 0.2433, 0.484, 0.9476], ["O", 0.3247, 0.0877, 0.8296], ["O", 0.46, 0.8402, 0.8053], ["Si", 0.5214, 0.3382, 0.9162], ["O", 0.2892, 0.2867, 0.4787], ["O", 0.8541, 0.7237, 0.5458], ["O", 0.475, 0.2184, 0.6796], ["O", 0.7904, 0.31, 0.7979], ["O", 0.5805, 0.6023, 0.67], ["O", 0.9436, 0.4409, 0.6266], ["O", 0.1236, 0.13, 0.4479], ["O", 0.2568, 0.5471, 0.7463], ["O", 0.1948, 0.8101, 0.4839], ["O", 0.5699, 0.3667, 0.6306], ["O", 0.6181, 0.1559, 0.7321], ["Si", 0.3822, 0.8486, 0.9336], ["O", 0.2836, 0.0185, 0.5396], ["O", 0.1673, 0.2638, 0.729], ["O", 0.7483, 0.9133, 0.6556], ["O", 0.1542, 0.133, 0.8796], ["Ta", 0.766, 0.1619, 0.7698], ["O", 0.7312, 0.1691, 0.6485], ["O", 0.2602, 0.517, 0.5345], ["O", 0.588, 0.4044, 0.7273], ["O", 0.4193, 0.0442, 0.6226], ["Ta", 0.3206, 0.9061, 0.8305], ["O", 0.5261, 0.1412, 0.5466], ["O", 0.9679, 0.0151, 0.9132], ["O", 0.3707, 0.1446, 0.7518], ["Ta", 0.8321, 0.34, 0.9112], ["O", 0.6631, 0.2942, 0.9071], ["O", 0.812, 0.4652, 0.5479], ["O", 0.5371, 0.6567, 0.7538], ["O", 0.3746, 0.6998, 0.9235], ["O", 0.1457, 0.644, 0.6444], ["Ta", 0.8741, 0.8679, 0.511], ["O", 0.6456, 0.1803, 0.4545], ["O", 0.1677, 0.0419, 0.6989], ["O", 0.743, 0.9525, 0.8777], ["O", 0.1699, 0.15, 0.618], ["Ta", 0.6958, 0.7382, 0.6516], ["Si", 0.1382, 0.0286, 0.6484], ["O", 0.7482, 0.9467, 0.9638], ["Si", 0.7332, 0.9744, 0.8281], ["O", 0.2575, 0.7471, 0.5696], ["O", 0.961, 0.6358, 0.8113], ["O", 0.5287, 0.8135, 0.635], ["Ta", 0.2031, 0.0922, 0.7559], ["O", 0.1153, 0.6385, 0.9884], ["O", 0.6265, 0.6234, 0.4436], ["Ta", 0.6501, 0.0988, 0.5074], ["O", 0.1657, 0.3615, 0.8821], ["O", 0.5093, 0.4566, 0.5527], ["O", 0.3713, 0.849, 0.4416], ["O", 0.3193, 0.7643, 0.6913], ["O", 0.1858, 0.4136, 0.613], ["O", 0.9562, 0.9726, 0.4716], ["O", 0.0252, 0.8921, 0.5475], ["O", 0.897, 0.7524, 0.8864], ["Ta", 0.2763, 0.2427, 0.8549], ["Ta", 0.9118, 0.4014, 0.6887], ["O", 0.0206, 0.4098, 0.7918], ["O", 0.7851, 0.4652, 0.9537], ["Ta", 0.8886, 0.3545, 0.5125], ["Si", 0.4762, 0.1204, 0.718], ["Ta", 0.6678, 0.5595, 0.7267], ["O", 0.7512, 0.453, 0.6712], ["O", 0.3227, 0.5327, 0.8697], ["Ta", 0.5388, 0.519, 0.6072], ["O", 0.1251, 0.117, 0.9817], ["Ta", 0.5884, 0.7179, 0.8062], ["Ta", 0.8635, 0.4817, 0.8055], ["O", 0.8132, 0.3538, 0.4575], ["O", 0.6428, 0.0744, 0.8052], ["O", 0.8984, 0.2141, 0.874], ["O", 0.2156, 0.7746, 0.8432], ["O", 0.0623, 0.4812, 0.7073], ["O", 0.2352, 0.9338, 0.7757], ["O", 0.0072, 0.4566, 0.4824], ["Ta", 0.8596, 0.8924, 0.9227], ["O", 0.0298, 0.9102, 0.8429], ["O", 0.6752, 0.6269, 0.5971], ["O", 0.8538, 0.4552, 0.8658], ["Ta", 0.3927, 0.8887, 0.6584], ["Ta", 0.3695, 0.404, 0.5166], ["O", 0.3903, 0.9144, 0.8878], ["O", 0.8579, 0.0502, 0.8104], ["Ta", 0.6381, 0.2948, 0.6816], ["Ta", 0.0374, 0.7301, 0.8526], ["O", 0.6239, 0.1275, 0.9922], ["Ta", 0.1899, 0.8696, 0.5368], ["O", 0.4268, 0.2815, 0.8809], ["O", 0.6342, 0.6421, 0.9839], ["O", 0.0749, 0.7516, 0.7279], ["O", 0.7831, 0.2108, 0.5219], ["O", 0.9913, 0.0038, 0.6425], ["O", 0.3347, 0.2876, 0.5646], ["O", 0.3785, 0.5749, 0.615], ["Si", 0.4376, 0.5967, 0.8931], ["O", 0.7449, 0.7143, 0.7076], ["O", 0.4648, 0.9777, 0.7032], ["O", 0.4558, 0.4707, 0.4699], ["O", 0.4707, 0.2874, 0.9607], ["O", 0.5005, 0.8461, 0.965], ["O", 0.9463, 0.278, 0.9538], ["Ta", 0.0623, 0.3015, 0.6112], ["O", 0.086, 0.1339, 0.7988], ["O", 0.9527, 0.8066, 0.9651]]}, "definitions": "The barrier for holes is the channel's valence edge less the insulator's, and that for electrons is the insulator's conduction edge less the channel's. By our own rule, the glass's valence edge passes over one filled level for every 20 anions, which in oxides usually puts it 0.2 to 0.7 eV under the highest, and with nitrogen can put it further. Its conduction edge passes over up to as many empty levels that are spread over fewer than ten atoms.", "run_times": ["r²SCAN and HSE06 on the channel's crystal in our DFT code (8 atoms): 26 s on 16 vCPUs (Intel Xeon).", "melt, quench and vibrations of the glass with PET-MAD, 6 runs (102 atoms): 1,055 to 2,287 s each on 4 vCPUs (AMD EPYC, Intel Xeon).", "r²SCAN relaxation of the glass in our DFT code, 6 runs (102 atoms): 179 to 364 s each on 16 vCPUs (AMD EPYC, Intel Xeon).", "levels of the glass in our DFT code, once with HSE06 and twice with dielectric-dependent PBE0, 6 runs (102 atoms): 189 to 661 s each on 16 vCPUs (AMD EPYC, Intel Xeon).", "melt and quench of the insulator on the channel with PET-MAD, 10 runs (223 atoms): 658 to 1,407 s each on 16 vCPUs (AMD EPYC, Intel Xeon).", "r²SCAN relaxation of the stack in our DFT code, 10 runs (223 atoms): 102 to 227 s each on 16 vCPUs (AMD EPYC)."]}